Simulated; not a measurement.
{"formula": "YSc3O6", "space_group": "Ia-3", "property": "vacancy", "of": {"defect": "Y vacancy", "charge": 0}, "method": {"name": "r²SCAN supercell, relaxed in a fixed cell", "program": "dft", "known_error": "In 25 pure metals the vacancy's energy was 0.3 eV from the measured one on average and up to 1.1 eV off, and five vacancies other than O's in compounds with a gap were 0.2 to 1.1 eV too low; no alloy or metallic compound was checked, and of magnetic compounds only two oxides, whose O vacancies were 0.3 and 0.9 eV too high."}, "notes": ["It is in a supercell of 80 atoms that repeats every 10.0 Å.", "In the compound the chemical potential of Y is at most its element's, and wherever it is lower, the vacancy costs less by as much.", "Only the neutral defect was calculated, though in a crystal with a gap a charged one may cost less.", "The remaining notes are on the crystal's structure and ground state.", "The gap in r²SCAN is typically 20 to 30% too narrow, by our tests."], "caution": "Some of these results are doubtful; see the notes after them.", "values": {"formation_energy_with_its_atom_put_in_its_element_eV": 13.96, "the_same_with_no_atom_moved_eV": 15.12, "element_as": "hcp Y (space group P6_3/mmc, ferromagnetic in r²SCAN, unlike the real metal; the moments lower that metal by about 40 meV per Y atom)", "change_of_net_moment_muB": 1.0}, "structure": {"cell": {"a": 10.032}, "sites": [["Y", "8a", 0, 0, 0], ["Sc", "24d", 0.2804, 0, 0.25], ["O", "48e", 0.1022, 0.1484, 0.6318]], "relaxed_in": "r²SCAN", "starting_structure": "an ordered model of a disordered alloy, made by putting other elements into a structure from the Materials Project or the Crystallography Open Database and relaxing it with the learned potential PET-OMat"}, "ground_state": {"method": "r²SCAN", "program": "dft", "energy_above_hull_meV_per_atom": 33, "magnetic_order": "none"}, "notes_on_the_results": {"notes": ["Relaxing moves the nearest atoms: 6 O by between 0.54 Å inwards and 0.25 Å outwards. That counts only the distance from the site, and the whole move is up to 1.49 Å. The distances that shorten by 0.4 Å or more, to under 3.6 Å, are 1 O–O from 3.44 to 1.33 Å, 2 O–Sc from 4.25 to 3.08 Å, 1 O–Y from 4.11 to 3.45 Å, 1 O–Sc from 3.81 to 3.22 Å, 1 O–Sc from 4.00 to 3.39 Å, 1 O–O from 3.25 to 2.57 Å and 1 more, which may include new bonds.", "The crystal's gap in r²SCAN is 4.18 eV, and the vacancy leaves 1.0 empty states in it, about 1.4 eV above the valence band. Its filled levels lie up to about 0.1 eV above the valence band.", "Many real oxides, nitrides and halides trap a hole on one or two anions beside a cation's vacancy, and a functional without exact exchange tends to spread it. So such a vacancy's empty levels may lie much deeper in the gap, and nothing here shows that it is a shallow acceptor.", "A learned potential (PET-OMat) gave DFT its first guess. It also pushed the atoms around this vacancy to look for other minima, and found two low ones. One of those led DFT to the form that counts. Such a search can miss a still lower one. Two further starting structures for DFT had a new bond between two of the vacancy's anions. Those gave no clearly lower form. Also relaxed: the same site from another pushed guess, 0.15 eV higher (its largest move is O's 1.33 Å and its shortest new contact is O–O at 1.35 Å); the same site from its first guess, 0.71 eV higher (its largest move is O's 0.11 Å)."]}, "run_times": {"this_property": ["The learned potential PET-OMat, relaxations of a supercell with a vacancy (79 atoms, 1 defect position): 41 s on 16 vCPUs (AMD EPYC).", "r²SCAN relaxation in a fixed cell, 11 runs (2×2×2 k-mesh): from 22 s (79 atoms, 5 steps) to 98 s (79 atoms, spin-polarised, 8 steps) on 16 vCPUs (AMD EPYC), summing to 11 min.", "r²SCAN single point, 15 runs (79 atoms, spin-polarised): from 27 s (2×2×2 k-mesh) to 2.7 min (3×3×3 k-mesh) on 16 vCPUs (AMD EPYC), summing to 16 min.", "r²SCAN single point, 2 runs (40 atoms): 15 s (16 k-points) and 19 s (54 k-points) on 4 vCPUs (AMD EPYC).", "Together these used 7.5 vCPU-hours.", "Its runs, timed or not, include those on the perfect crystal, but not any shared ones behind its element's energy."]}}